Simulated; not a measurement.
{"formula": "Bi2Cu2InO4Te2", "space_group": "I4/mmm", "property": "electric field gradients and quadrupole couplings", "method": {"name": "r²SCAN+rVV10", "program": "dft", "known_error": "In our tests on 74 crystals, 83 quadrupole couplings of various elements lay typically 10% from the measured ones, and within 25% four times in five, though small ones can be far off."}, "notes": ["The gradients are for atoms at rest. Vzz is the tensor's principal value of largest size. A coupling is the size of eQVzz/h, for the isotope's tabulated quadrupole moment Q (Stone, IAEA, INDC(NDS)-0833, 2021, and for Bi arXiv:2503.19488). The gradients are calculated with harder PAW data than usual, which can change the gradients at elements other than Bi by about a tenth.", "Spin–orbit coupling is left out, which can move the gradients at and beside Bi, In and Te. In our tests it moved some heavy elements' by next to nothing, and Bi's in Bi₂Se₃ by over half."], "caution": "Some of these results are doubtful; see the notes after them.", "structure": {"cell": {"a": 3.842, "c": 26.303}, "sites": [["Bi", "4e", 0, 0, 0.4077], ["Cu", "4d", 0, 0.5, 0.25], ["In", "2a", 0, 0, 0], ["O", "8g", 0, 0.5, 0.0498], ["Te", "4e", 0, 0, 0.184]], "relaxed_in": "r²SCAN+rVV10", "starting_structure": "a calculated one from the Alexandria database"}, "values": {"sites": {"Bi": {"Vzz_1e21_V_per_m2": -27.1, "asymmetry": 0.0, "Vzz_axis": "along c", "isotope": "209Bi", "quadrupole_coupling_size_MHz": 276, "highest_NQR_line_MHz": 46.1}, "Cu": {"Vzz_1e21_V_per_m2": 0.52, "asymmetry": 0.0, "isotope": "63Cu", "quadrupole_coupling_size_MHz": 2.74, "highest_NQR_line_MHz": 1.37}, "In": {"Vzz_1e21_V_per_m2": -0.06, "asymmetry": 0.0, "isotope": "115In", "quadrupole_coupling_size_MHz": 1.08, "highest_NQR_line_MHz": 0.18}, "O": {"Vzz_1e21_V_per_m2": 3.45, "asymmetry": 0.84, "isotope": "17O", "quadrupole_coupling_size_MHz": 2.14, "highest_NQR_line_MHz": 0.58}, "Te": {"Vzz_1e21_V_per_m2": -2.79, "asymmetry": 0.0}}}, "ground_state": {"method": "r²SCAN+rVV10", "program": "dft", "energy_above_hull_meV_per_atom": 11, "magnetic_order": "none"}, "notes_on_the_results": {"notes": ["By Löwdin's projections, Bi's p orbital along the axis of Vzz holds 0.72 electrons, and the two across it 0.57 each on average. These counts move charge from anions to cations, so they compare only between sites with like neighbours, and to about 0.03 electron. In our tests an imbalance of under 0.2 electron followed the gradient poorly.", "At Cu, In, O and Te, a coarser mesh of k-points may change the gradient by up to a quarter, or by 0.04 × 10²¹ V/m² where it is small.", "Where the asymmetry is near 1, Vzz's sign and axis say little.", "The remaining notes are on the crystal's structure and ground state.", "The ground state's Fermi level lies about 0.6 eV below a gap of about 0.3 eV, with 1 hole between them for every 11 atoms."]}, "run_times": {"this_property": ["r²SCAN+rVV10 single point with electric field gradients (11 atoms, 1,152 k-points, 800 eV cutoff): 44 s on 16 vCPUs (AMD EPYC).", "r²SCAN+rVV10 single point with electric field gradients (11 atoms, 484 k-points, 800 eV cutoff): 72 s on 4 vCPUs (AMD EPYC).", "r²SCAN+rVV10 single point (11 atoms, 484 k-points): 29 s on 4 vCPUs (AMD EPYC).", "Together these used 18 vCPU-minutes."]}}